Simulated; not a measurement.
{"material": "amorphous SiO₂/largely crystalline HfO₂ with an oxide layer of 50% Ce and 50% Zr", "family": "dipole layers between amorphous silica and largely crystalline hafnia", "design": {"dopant": "Ce", "codopant": "Zr", "share": 50}, "added_cations_1e14_per_cm2": {"Ce": 3.63, "Zr": 3.63}, "method": "Learned potentials made this structure. NEP89 quenched the two films, and PET-MAD relaxed them, and then, with every mass set to 25 u, melted the middle of the stack at 5000 K, held it at 3200 K for 4.5 ps, cooled it to 1400 K in 9 ps and then to 100 K, and relaxed it. r²SCAN at 500 eV (PAW, Γ point, dipole correction) then relaxed it for up to 12 steps, towards 0.12 eV/Å. Atoms tagged 0 stayed where the potentials put them, and those tagged 2 moved as one body. The undoped stacks' and crystalline oxides' values were calculated beforehand in the DFT code, with the same PAW files. A threshold shift is the vacuum step of a blank, which is the same stack with a layer of HfO₂, less this stack's.", "check_against_measurements": "This method missed its check: for six elements, differences between mean shifts were 0.32 V off, where 0.25 was allowed and predicting no change gives 0.44. That supports a large change's direction, and not its size. The other quantities are unchecked. No measured shift was compared for Ce. No measured shift was compared for Zr.", "limits": "There is no silicon channel, gate metal or fixed charge, and the layer was put at the interface by hand. The potentials have no explicit long-range electrostatics. PET-MAD's energies favour large dipoles more than r²SCAN's do, so it probably exaggerates differences between layers. The slab's free faces can set its gap. The melt's height is fixed by an assumed volume for each oxide, which the added thickness mostly repeats.", "note": "This is one small glass. Its step scatters from glass to glass by 0.6 to 1.2 V, depending on the layer, so only the mean of many is a prediction. A state's shares are as the DFT code divides it among the atoms, and another division would give other shares.", "zero_of_the_shifts": "The blank only adds HfO₂ to HfO₂, which should shift nothing, yet its vacuum step lies 0.26 ± 0.05 V from that of the stack with no layer, for an unknown cause. So the zero of these shifts is unsure by about that much, and those from the blank were mostly more negative than the measured ones.", "threshold_shift_of_all_cells_V": {"mean": -0.404, "standard_error": 0.06, "cells": 124, "mean_from_the_stack_with_no_layer": -0.144}, "r2SCAN": {"vacuum_step_hafnia_less_silica_eV": -0.414, "slab_gap_eV": 1.163, "highest_filled_state_shares": {"O": 0.95, "Si": 0.0, "Hf": 0.05, "Zr": 0.0, "Ce": 0.0}, "lowest_empty_state_shares": {"O": 0.03, "Si": 0.0, "Hf": 0.0, "Zr": 0.0, "Ce": 0.96}, "threshold_shift_V": -0.383, "largest_force_left_eV_per_angstrom": 0.053, "dopants": {"Ce": {"effective_coordination_number": 5.52, "oxygen_bond_angstrom": 2.275, "share_of_its_oxygens_on_Si": 0.33, "share_of_its_oxygens_on_Hf": 0.71}, "Zr": {"effective_coordination_number": 5.15, "oxygen_bond_angstrom": 2.064, "share_of_its_oxygens_on_Si": 0.5, "share_of_its_oxygens_on_Hf": 0.35}}, "Si_O_Si_bridges": 41, "oxygens_on_one_Si": 14, "O_O_bonds": 0}, "structure_from_the_learned_potentials": {"cell_angstrom": [10.5, 10.5, 29.0], "elements": "O Si O O Si O O O Si O O O Si Si O O Si O O Si Si Si O O O O O O O Si Si O O Si O Si Si O Si O O O O O O O Si O O Si O Si O Si O Si O O O Si O O O Si O O Si Si O O O O O O Hf O O Hf O Hf O Hf O O Hf O O O O O O Hf O O Hf Hf O O Hf O Hf O O O O O O Hf Hf Hf O Hf O Hf Hf O Hf O O O O Hf O O O Hf Hf O O Hf O O O Hf O O Hf O O O Hf O O O Zr Zr O O O O O O Ce Ce Ce O O O O Ce Zr O Zr O O O O O", "tags": "111010011110011110000000011011011100110100001000111110100110100100001011222122221211212122112121111122112111112221121122112212211222121112221221111111111111111111111111", "positions_angstrom": [[8.411, 8.724, 12.816], [8.316, 9.866, 11.678], [5.953, 6.148, 8.999], [5.727, 4.44, 7.225], [6.007, 8.431, 10.882], [9.86, 3.636, 5.825], [4.069, 10.345, 7.564], [7.389, 7.693, 10.236], [2.148, 2.493, 13.592], [6.818, 3.856, 9.559], [6.171, 3.038, 14.434], [3.89, 1.062, 5.221], [5.192, 7.603, 6.009], [6.053, 2.673, 10.337], [0.746, 4.696, 9.76], [3.246, 5.746, 8.982], [1.63, 5.96, 9.197], [2.062, 2.992, 5.574], [9.553, 6.292, 5.983], [6.739, 4.906, 8.382], [4.602, 10.347, 6.018], [10.162, 10.208, 6.451], [0.714, 2.523, 7.761], [4.682, 3.587, 5.137], [3.867, 2.398, 7.48], [9.064, 0.784, 12.028], [2.206, 2.328, 11.966], [0.279, 1.008, 5.654], [8.96, 2.065, 9.456], [8.423, 8.568, 9.257], [3.622, 2.554, 5.86], [1.711, 6.925, 10.532], [4.882, 3.215, 11.281], [7.451, 2.432, 15.244], [6.201, 0.14, 6.186], [4.479, 6.776, 8.853], [2.118, 6.376, 12.065], [0.728, 1.292, 10.098], [4.22, 1.172, 8.506], [3.22, 1.012, 9.767], [7.399, 4.626, 5.249], [4.439, 8.884, 5.311], [8.222, 4.952, 7.696], [5.248, 6.187, 5.214], [5.628, 1.549, 9.228], [1.017, 6.368, 7.69], [5.783, 4.693, 5.632], [9.318, 7.638, 8.319], [1.916, 7.568, 13.125], [10.397, 4.743, 11.18], [2.105, 10.219, 11.858], [2.092, 1.051, 10.935], [0.786, 3.195, 14.189], [8.778, 4.847, 6.149], [7.22, 2.233, 11.369], [7.301, 9.563, 6.689], [8.658, 9.953, 5.91], [0.93, 5.24, 12.354], [3.567, 5.685, 12.274], [10.303, 7.266, 7.075], [8.164, 0.993, 14.877], [10.142, 0.188, 8.005], [4.367, 7.405, 7.38], [8.798, 2.126, 11.095], [7.586, 9.566, 8.291], [0.325, 8.695, 6.421], [10.347, 1.604, 8.772], [0.586, 2.57, 6.146], [9.763, 3.306, 11.625], [6.732, 8.081, 6.286], [9.213, 9.404, 10.375], [4.716, 8.06, 9.941], [8.717, 9.464, 21.849], [5.218, 6.741, 22.048], [1.719, 8.215, 23.434], [6.919, 3.057, 19.918], [3.46, 1.819, 23.857], [10.465, 0.379, 22.327], [5.211, 4.212, 21.851], [10.465, 5.628, 22.334], [5.624, 5.242, 17.888], [5.22, 8.214, 23.438], [3.45, 5.156, 20.108], [10.48, 9.781, 14.517], [6.966, 0.377, 22.335], [3.581, 8.172, 19.924], [6.964, 1.817, 23.863], [8.837, 3.338, 15.203], [10.468, 9.51, 23.801], [1.716, 6.74, 22.046], [6.591, 5.344, 12.829], [7.051, 1.555, 18.636], [1.714, 1.491, 22.042], [8.413, 5.665, 18.152], [8.712, 2.964, 23.438], [1.723, 8.751, 19.747], [5.124, 8.274, 17.426], [0.209, 1.322, 16.608], [4.822, 9.96, 16.325], [1.618, 6.89, 18.645], [1.712, 2.963, 23.435], [6.971, 9.51, 23.811], [6.846, 8.148, 19.562], [1.847, 1.02, 14.211], [3.467, 7.071, 23.857], [1.802, 10.267, 18.426], [9.09, 2.717, 18.755], [3.246, 1.339, 18.56], [8.585, 9.329, 19.635], [10.118, 6.796, 18.044], [10.464, 1.816, 23.859], [3.466, 5.628, 22.332], [8.717, 6.741, 22.047], [5.166, 9.292, 19.729], [1.834, 4.83, 18.925], [8.715, 1.494, 22.045], [8.578, 4.379, 19.728], [1.668, 2.586, 18.972], [3.47, 9.513, 23.809], [10.469, 7.068, 23.862], [8.604, 0.274, 18.224], [6.731, 6.949, 17.821], [5.223, 9.461, 21.852], [5.216, 1.49, 22.049], [6.92, 5.546, 20.259], [8.719, 8.214, 23.435], [6.965, 5.626, 22.336], [10.454, 5.208, 19.975], [9.021, 6.416, 13.957], [3.465, 0.377, 22.332], [6.955, 4.259, 23.812], [1.722, 9.462, 21.848], [4.674, 5.469, 14.913], [5.212, 2.965, 23.437], [4.72, 2.745, 18.678], [10.326, 0.137, 20.219], [5.298, 4.384, 19.714], [8.706, 4.213, 21.854], [6.97, 7.067, 23.863], [1.712, 4.212, 21.852], [7.936, 6.656, 12.317], [10.458, 4.259, 23.808], [3.461, 4.262, 23.809], [7.022, 7.001, 15.783], [0.022, 1.325, 18.58], [10.199, 1.418, 14.818], [5.418, 0.197, 18.211], [2.96, 4.328, 17.28], [6.969, 0.174, 20.243], [8.531, 8.224, 17.643], [6.248, 9.395, 15.103], [10.207, 8.101, 19.678], [8.654, 8.527, 15.292], [10.269, 5.089, 15.18], [5.198, 7.378, 14.5], [3.475, 3.214, 14.124], [3.502, 9.119, 14.974], [3.699, 0.333, 20.228], [6.789, 2.339, 16.757], [4.578, 3.605, 16.365], [4.933, 4.258, 12.986], [3.771, 1.271, 16.582], [1.863, 9.492, 13.737], [5.916, 7.751, 12.334], [6.708, 9.915, 11.15], [9.174, 5.776, 11.062], [10.29, 7.224, 16.056], [0.371, 4.969, 17.215]]}, "structure_after_r2SCAN": {"cell_angstrom": [10.5, 10.5, 29.0], "elements": "O Si O O Si O O O Si O O O Si Si O O Si O O Si Si Si O O O O O O O Si Si O O Si O Si Si O Si O O O O O O O Si O O Si O Si O Si O Si O O O Si O O O Si O O Si Si O O O O O O Hf O O Hf O Hf O Hf O O Hf O O O O O O Hf O O Hf Hf O O Hf O Hf O O O O O O Hf Hf Hf O Hf O Hf Hf O Hf O O O O Hf O O O Hf Hf O O Hf O O O Hf O O Hf O O O Hf O O O Zr Zr O O O O O O Ce Ce Ce O O O O Ce Zr O Zr O O O O O", "tags": "111010011110011110000000011011011100110100001000111110100110100100001011222122221211212122112121111122112111112221121122112212211222121112221221111111111111111111111111", "positions_angstrom": [[8.331, 8.74, 12.75], [8.264, 9.906, 11.641], [5.944, 6.132, 9.018], [5.727, 4.44, 7.225], [5.964, 8.467, 10.853], [9.86, 3.636, 5.825], [4.069, 10.345, 7.564], [7.348, 7.733, 10.199], [2.005, 2.58, 13.464], [6.828, 3.819, 9.518], [5.97, 3.098, 14.141], [3.89, 1.062, 5.221], [5.192, 7.603, 6.009], [6.021, 2.652, 10.274], [0.762, 4.691, 9.738], [3.236, 5.761, 8.998], [1.622, 5.971, 9.176], [2.062, 2.992, 5.574], [9.553, 6.292, 5.983], [6.739, 4.906, 8.382], [4.602, 10.347, 6.018], [10.162, 10.208, 6.451], [0.714, 2.523, 7.761], [4.682, 3.587, 5.137], [3.867, 2.398, 7.48], [9.04, 0.826, 11.99], [2.161, 2.39, 11.856], [0.279, 1.008, 5.654], [8.938, 2.066, 9.412], [8.424, 8.576, 9.245], [3.622, 2.554, 5.86], [1.599, 7.004, 10.45], [4.767, 3.173, 11.104], [7.243, 2.53, 14.97], [6.201, 0.14, 6.186], [4.479, 6.776, 8.853], [2.001, 6.461, 11.975], [0.692, 1.29, 10.094], [4.22, 1.172, 8.506], [3.208, 1.016, 9.741], [7.399, 4.626, 5.249], [4.439, 8.884, 5.311], [8.222, 4.952, 7.696], [5.248, 6.187, 5.214], [5.654, 1.499, 9.176], [1.017, 6.368, 7.69], [5.783, 4.693, 5.632], [9.318, 7.638, 8.319], [1.84, 7.624, 13.072], [10.326, 4.792, 11.09], [2.068, 10.238, 11.788], [2.077, 1.076, 10.886], [0.618, 3.286, 13.982], [8.778, 4.847, 6.149], [7.162, 2.206, 11.33], [7.301, 9.563, 6.689], [8.658, 9.953, 5.91], [0.799, 5.346, 12.296], [3.438, 5.746, 12.066], [10.303, 7.266, 7.075], [7.938, 1.075, 14.648], [10.142, 0.188, 8.005], [4.367, 7.405, 7.38], [8.737, 2.16, 11.037], [7.586, 9.566, 8.291], [0.325, 8.695, 6.421], [10.347, 1.604, 8.772], [0.586, 2.57, 6.146], [9.676, 3.366, 11.555], [6.732, 8.081, 6.286], [9.19, 9.428, 10.366], [4.691, 8.085, 9.905], [8.433, 9.698, 21.532], [4.934, 6.976, 21.731], [1.434, 8.45, 23.117], [6.646, 3.281, 19.627], [3.175, 2.054, 23.54], [10.18, 0.613, 22.01], [4.927, 4.446, 21.534], [10.18, 5.862, 22.018], [5.349, 5.428, 17.577], [4.936, 8.449, 23.121], [3.193, 5.384, 19.806], [10.264, 9.894, 14.358], [6.681, 0.612, 22.018], [3.326, 8.391, 19.567], [6.679, 2.051, 23.546], [8.628, 3.429, 14.884], [10.184, 9.745, 23.484], [1.431, 6.975, 21.729], [6.539, 5.178, 12.344], [6.817, 1.761, 18.37], [1.43, 1.726, 21.725], [8.157, 5.824, 17.818], [8.428, 3.198, 23.122], [1.459, 8.965, 19.45], [4.916, 8.401, 16.956], [-0.042, 1.542, 16.323], [4.649, 10.215, 16.042], [1.364, 7.085, 18.353], [1.428, 3.197, 23.118], [6.687, 9.745, 23.494], [6.557, 8.382, 19.259], [1.655, 1.108, 14.056], [3.183, 7.306, 23.54], [1.519, 10.48, 18.124], [8.806, 2.905, 18.482], [2.959, 1.547, 18.245], [8.334, 9.54, 19.349], [9.871, 6.968, 17.816], [10.18, 2.051, 23.542], [3.181, 5.862, 22.016], [8.432, 6.976, 21.73], [4.891, 9.529, 19.481], [1.589, 5.011, 18.65], [8.43, 1.728, 21.728], [8.3, 4.579, 19.427], [1.4, 2.792, 18.674], [3.186, 9.748, 23.492], [10.185, 7.303, 23.545], [8.346, 0.46, 17.91], [6.496, 7.105, 17.617], [4.939, 9.696, 21.536], [4.931, 1.724, 21.732], [6.635, 5.787, 19.901], [8.434, 8.449, 23.118], [6.68, 5.861, 22.019], [10.166, 5.44, 19.653], [8.8, 6.36, 13.805], [3.18, 0.612, 22.015], [6.671, 4.494, 23.495], [1.437, 9.697, 21.531], [4.626, 5.567, 14.613], [4.928, 3.2, 23.12], [4.445, 2.937, 18.393], [10.044, 0.347, 19.908], [5.016, 4.58, 19.416], [8.422, 4.448, 21.537], [6.685, 7.302, 23.546], [1.428, 4.446, 21.535], [7.803, 6.6, 12.142], [10.173, 4.494, 23.491], [3.176, 4.497, 23.492], [6.837, 7.178, 15.546], [-0.248, 1.532, 18.282], [9.972, 1.54, 14.526], [5.18, 0.367, 17.922], [2.71, 4.548, 16.996], [6.712, 0.397, 19.939], [8.298, 8.394, 17.416], [6.029, 9.589, 14.797], [9.955, 8.304, 19.415], [8.446, 8.694, 15.108], [10.121, 5.172, 14.962], [4.944, 7.575, 14.465], [3.3, 3.354, 13.982], [3.29, 9.284, 14.832], [3.414, 0.554, 19.91], [6.56, 2.493, 16.474], [4.373, 3.785, 16.099], [4.808, 4.329, 12.741], [3.546, 1.486, 16.285], [1.661, 9.573, 13.635], [5.852, 7.734, 12.284], [6.66, 9.947, 11.118], [9.123, 5.83, 10.886], [10.071, 7.372, 15.817], [0.116, 5.106, 16.994]]}, "run_times": ["melt and quench of 2 cells with the learned potential PET-MAD, 64 runs (168 atoms): 3,961 to 6,236 s each on 4 vCPUs (AMD EPYC, Intel Xeon).", "r²SCAN relaxation, 126 runs (168 atoms): 419 to 7,261 s each on 16 vCPUs (AMD EPYC, Intel Xeon).", "HSE06 single point, 4 runs (168 atoms): 572 to 2,660 s each on 16 vCPUs (AMD EPYC, Intel Xeon).", "r²SCAN relaxation, with no result as it passed its time limit: 21,604 s on 16 vCPUs (AMD EPYC)."]}